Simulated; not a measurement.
{"formula": "CuNb2Te4", "space_group": "Pm", "property": "relaxed structure and formation energy", "method": {"name": "r²SCAN", "program": "dft", "known_error": "On compounds other than oxides and halides in our tests, it missed measured formation enthalpies by 0.06 eV per atom and volumes by 1.6% on average. Its competing phases and elements may have used any of our builds. Put on one zero, their energies agreed within 0.13 meV per atom in nine of ten, but about one magnetic run in fifty ended in another state."}, "notes": ["A learned potential took the relaxation's first steps, and DFT finished it. No distortion of lower symmetry was looked for, except any that an order of spins or orbitals brings, so the crystal may be unstable against one.", "The values with spin–orbit coupling rest on a further run, with no atom moved. All the others leave it out.", "The hull is built from a list of measured and predicted phases of these elements, in the same method. Most of those were relaxed by a learned potential and then loosely by DFT, which in a few left the potential's cell as it was.", "In our tests the cohesive energies of 22 transition metals missed by 0.4 eV per atom on average, and a compound carries its elements' errors in proportion.", "The states at the Fermi level are averaged over about 0.1 eV.", "A label such as Nb1 counts that element's sites, in the structure's order.", "The formation energy is relative to fcc Cu, bcc Nb and trigonal Te.", "Our list of phases has no other structure of this formula, so none was compared.", "The relaxed crystal is itself among the listed phases, one from the Materials Project."], "values": {"formation_energy_eV_per_atom": -0.446, "energy_above_hull_meV_per_atom": 33, "cohesive_energy_eV_per_atom": 4.14, "band_gap_eV": 0.0, "states_at_fermi_level_per_eV_per_atom": 0.44, "unenhanced_sommerfeld_coefficient_mJ_per_K2_per_mol_of_atoms": 1.04, "density_g_per_cm3": 7.23, "volume_Å3_per_atom": 24.94, "magnetic_order": "none", "formation_energy_with_spin_orbit_eV_per_atom": -0.441, "band_gap_with_spin_orbit_eV": 0.0, "states_at_fermi_level_with_spin_orbit_per_eV_per_atom": 0.44, "dimensions_of_bonding": 3, "is_polar": true, "nearest_neighbours_Å": {"Cu–Te": 2.57, "Nb–Te": 2.73}, "neighbours": {"Cu": "4 Te (1 at 2.57, 1 at 2.59 and 2 at 2.60 Å) and 1 Nb at 2.99 Å [CuTe₄, with angles of 91, 102, 107 and 125°]", "Nb1": "6 Te at 2.77 to 3.01 Å, 1 Cu at 2.99 Å and 2 Nb at 3.11 Å [NbTe₆ octahedron, angles 76 to 111°]", "Nb2": "6 Te at 2.73 to 2.97 Å and 2 Nb at 3.11 Å [NbTe₆ octahedron, angles 76 to 113°]", "Te1 and Te2": "1 Cu at 2.57 to 2.59 Å and 3 Nb at 2.77 to 3.01 Å", "Te3": "3 Nb (1 at 2.73 and 2 at 2.77 Å)", "Te4": "2 Cu at 2.60 Å (91° apart) and 3 Nb (2 at 2.90 and 1 at 2.97 Å)"}, "shortest_distances_of_other_pairs_Å": {"Cu–Cu": 3.7}, "lowest_mixture_of_other_formulas": [{"formula": "Cu3NbTe4", "space_group": "P-43m", "share_of_atoms": 0.381, "formation_energy_eV_per_atom": -0.358, "structure_is_from": "the Materials Project"}, {"formula": "Nb3Te4", "space_group": "P6_3/m", "share_of_atoms": 0.333, "formation_energy_eV_per_atom": -0.559, "structure_is_from": "the Materials Project"}, {"formula": "NbTe2", "space_group": "P6_3/mmc", "share_of_atoms": 0.286, "formation_energy_eV_per_atom": -0.546, "structure_is_by_analogy": true}], "energy_above_that_mixture_meV_per_atom": 33}, "structure": {"cell": {"a": 6.758, "b": 3.698, "c": 7.337, "beta": 107.8}, "sites": [["Cu", "1a", 0, 0, 0], ["Nb", "1a", 0.2182, 0, 0.4219], ["Nb", "1b", 0.5843, 0.5, 0.4101], ["Te", "1a", 0.402, 0, 0.1285], ["Te", "1a", 0.8988, 0, 0.6325], ["Te", "1b", 0.4102, 0.5, 0.7008], ["Te", "1b", 0.9022, 0.5, 0.2061]], "relaxed_in": "r²SCAN", "before_relaxation": {"source": "a calculated one from the Materials Project", "space_group": "Pm", "cell": {"a": 6.768, "b": 3.684, "c": 7.343, "beta": 107.28}, "sites": [["Cu", "1a", 0, 0, 0], ["Nb", "1a", 0.2162, 0, 0.4241], ["Nb", "1b", 0.5813, 0.5, 0.4137], ["Te", "1a", 0.4039, 0, 0.1307], ["Te", "1a", 0.8963, 0, 0.6323], ["Te", "1b", 0.4032, 0.5, 0.7052], ["Te", "1b", 0.9009, 0.5, 0.212]]}}, "notes_on_the_results": {"notes": ["Through its 4 Te, Cu shares a face with 1 Nb, and corners with 2 Cu (Cu–Te–Cu 91°) and 9 Nb. Through its 6 Te, Nb1 shares a face with 1 Cu, edges with 6 Nb, and corners with 3 Cu. Through its 6 Te, Nb2 shares edges with 6 Nb, and corners with 6 Cu.", "The NbTe₂ in the mixture lies 8 meV per atom below a measured form, which is in space group C2/m (COD 2310357).", "No lower state came from starting with parallel or opposed spins."]}, "run_times": {"relaxation_and_ground_state": ["r²SCAN single point, 8 runs (7 atoms): from 15 s (192 k-points, light settings) to 38 s (192 k-points, spin-polarised, light settings) on 4 vCPUs (AMD EPYC), summing to 3.6 min.", "r²SCAN single point, 4 runs (14 atoms, spin-polarised, light settings): from 17 s to 31 s (both of those: 96 k-points) on 16 vCPUs (AMD EPYC), summing to 90 s.", "r²SCAN relaxation (7 atoms, 210 k-points, 7 steps): 17 s on 16 vCPUs (AMD EPYC).", "r²SCAN single point with band energies (7 atoms, 270 k-points, bands at 366 k-points): 19 s on 16 vCPUs (AMD EPYC).", "r²SCAN single point with density of states (7 atoms, 120 k-points, 960-point k-mesh for the density of states): 14 s on 16 vCPUs (AMD EPYC).", "r²SCAN+SOC single point with density of states (7 atoms, 120 k-points, 960-point k-mesh for the density of states): 45 s on 16 vCPUs (AMD EPYC).", "Together these used 64 vCPU-minutes."]}}